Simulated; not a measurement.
{"formula": "Au6In2Sn", "space_group": "C2/m", "property": "Mössbauer parameters", "of": {"nucleus": "197Au"}, "method": {"name": "r²SCAN", "program": "dft", "known_error": "Those of linear gold(I) were 11 to 38% too small, and those of square-planar gold(III) up to 1.9 mm/s off, most of all where the measured one is near zero."}, "notes": ["Spin–orbit coupling is left out, which can move the gradients at and beside Au, In and Sn. In our tests it moved some heavy elements' by next to nothing, and Bi's in Bi₂Se₃ by over half.", "Where the asymmetry is near 1, the signs and Vzz's axis say little."], "values": {"sites": {"Au1": {"isomer_shift_mm_per_s": null, "quadrupole_splitting_mm_per_s": 2.03, "Vzz_1e21_V_per_m2": 16.9, "asymmetry": 0.93, "Vzz_axis": "along b"}, "Au2": {"isomer_shift_mm_per_s": null, "quadrupole_splitting_mm_per_s": 2.18, "Vzz_1e21_V_per_m2": 19.8, "asymmetry": 0.46, "Vzz_axis": "along b"}}}, "structure": {"cell": {"a": 4.897, "b": 17.069, "c": 4.901, "beta": 118.35}, "sites": [["Au", "4i", 0.3345, 0, 0.1661], ["Au", "8j", 0.1663, 0.1648, 0.332], ["In", "4g", 0, 0.3291, 0], ["Sn", "2c", 0, 0, 0.5]], "relaxed_in": "r²SCAN", "starting_structure": "a calculated one from the Alexandria database"}, "ground_state": {"method": "r²SCAN", "program": "dft", "energy_above_hull_meV_per_atom": 39, "magnetic_order": "none"}, "notes_on_the_results": {"notes": ["The parameters are for atoms at rest. Velocities are for the γ ray of 77.3 keV. The splitting has the sign of eQVzz, for the ground level's tabulated quadrupole moment Q of +547 mb (Stone, IAEA, INDC(NDS)-0833, 2021). A site's number counts its element's sites in the structure's order.", "At Au1 the isomer shift comes out as +1.70 mm/s.", "At Au2 the isomer shift comes out as +1.72 mm/s.", "By Löwdin's projections in the DFT code, Au1's d orbitals hold 9.71 electrons, and dxy + dx²−y² − (dxz + dyz)/2 − dz² is −0.07, with z along the axis of Vzz; Au2's d orbitals hold 9.71 electrons, and dxy + dx²−y² − (dxz + dyz)/2 − dz² is −0.05, with z along the axis of Vzz. These counts move charge from anions to cations, so they compare only between sites with like neighbours, and to about 0.03 electron. A positive imbalance makes Vzz more positive, but uneven p orbitals, which aren't counted, often outweigh it.", "The isomer shift is against a source in Pt, from the density at the nucleus by a straight line that is fitted to the measured shifts of 12 sites. It misses those by nearly a fifth of their range, so the shift isn't given as a value."]}, "run_times": {"this_property": ["r²SCAN single point with electric field gradients (9 atoms, 2,560 k-points): 46 s on 16 vCPUs (Intel Xeon).", "r²SCAN single point with electric field gradients on a coarser k-mesh as a check (9 atoms, 1,260 k-points): 81 s on 16 vCPUs (Intel Xeon).", "r²SCAN single point (9 atoms, 480 k-points): 17 s on 16 vCPUs (AMD EPYC).", "Together these used 38 vCPU-minutes."]}}